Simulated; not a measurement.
{"formula": "Ba6Ag3Zn", "space_group": "P2_1/m", "property": "orbital make-up of the electronic states", "method": {"name": "r²SCAN, with Löwdin's projections of the states", "program": "our DFT code", "known_error": "In our tests on 61 crystals, our DFT code and VASP agreed within 0.05 eV on a centre and 1 point on a share nine times in ten, but another choice of orbitals often changes a share by 10 to 60% of itself, and typically moves a centre by 0.1 eV, or by 0.3 for an early metal's d and 0.7 for a metal's p."}, "notes": ["Our DFT code projects the states on free atoms' orbitals, made orthogonal by Löwdin's method, and our own script averages over energy, so counts and shares are approximate.", "The remaining notes are on the crystal's structure and ground state.", "r²SCAN can give a metal moments that are too large, or that the real one lacks, and can choose the wrong order."], "caution": "The crystal's structure or ground state is in some doubt; see the notes after the results.", "structure": {"cell": {"a": 12.921, "b": 4.72, "c": 15.398, "beta": 112.76}, "sites": [["Ba", "2e", 0.02, 0.25, 0.39], ["Ba", "2e", 0.0589, 0.25, 0.9025], ["Ba", "2e", 0.3942, 0.25, 0.5807], ["Ba", "2e", 0.6561, 0.25, 0.9048], ["Ba", "2e", 0.6652, 0.25, 0.2001], ["Ba", "2e", 0.7387, 0.25, 0.6805], ["Ag", "2e", 0.1705, 0.25, 0.1505], ["Ag", "2e", 0.4335, 0.25, 0.9768], ["Ag", "2e", 0.8069, 0.25, 0.4684], ["Zn", "2e", 0.4219, 0.25, 0.2732]], "relaxed_in": "r²SCAN", "starting_structure": "a calculated one from the Alexandria database"}, "values": {"filled_shells": null, "shares_at_the_fermi_level_percent": null}, "ground_state": {"method": "r²SCAN", "program": "our DFT code", "energy_above_hull_meV_per_atom": 54, "magnetic_order": "ferromagnetic", "kind_of_order_is_decided_in_this_method": false}, "notes_on_the_results": {"notes": ["A run for this analysis departs from the ground state's: a moment differs by 0.45 μB. So one of the two isn't converged, or they are in different states. For that reason its figures, which follow, don't count as the crystal's values. Filled states per atom, of the shells that this analysis covers, with their centre, and in brackets their mean energies around the 10% and the 90% mark: Ba 5p, 6.0 electrons at −14.58 eV (−14.82 to −14.27); Ag 4d, 9.9 electrons at −4.98 eV (−5.37 to −4.66); Zn 3d, 10.0 electrons at −7.32 eV (−7.36 to −7.29). Energies are from the Fermi level, and states are counted down to −12 eV, or −17 for Ba 5p and Zn 3d. A shell may have gaps between its marks, and a little weight in a distant band can pull either one far out.", "A run for this analysis departs from the ground state's: a moment differs by 0.45 μB. So one of the two isn't converged, or they are in different states. For that reason its figures, which follow, don't count as the crystal's values. States at the Fermi level, per eV and per atom of each element: Ba 5d 0.991, Ag 4d 0.021 and Zn 3d 0.004. So the states there are 72% Ba 5d, 1% Ag 4d and 27% in other orbitals. The d shell of Ba is wide enough to take in part of its neighbours' states, so its share can be too high. All the states, of both spins, per eV and atom: 0.829 at the Fermi level. Below it they average 0.818 over 0.3 eV and 0.597 over 1.5 eV, and above it 0.970 and 1.302. Within 1.5 eV of the Fermi level, and averaged over about 0.1 eV, that density is highest (1.68) at +0.90 eV. It is lowest (0.14) at the lower end of that range.", "The remaining notes are on the crystal's structure and ground state.", "The magnetic order is undecided, since no order with opposed spins was tried."]}, "run_times": {"this_property": ["Our DFT code, r²SCAN single point with density of states, with its SCF unconverged, 8 runs (20 atoms, 420-point k-mesh for the density of states, spin-polarised): from 3.7 min (72 k-points) to 58 min (240 k-points) on 16 vCPUs, summing to 2.7 h.", "Our DFT code, r²SCAN single point with density of states, 8 runs (20 atoms, 420-point k-mesh for the density of states, spin-polarised): from 12 min (72 k-points) to 71 min (240 k-points) on 32 vCPUs, summing to 5.3 h.", "Together these used 213 vCPU-hours.", "Of these, the runs added for the analysis of the shells (methods run: r²SCAN) used 112 vCPU-hours.", "Of these, the runs added for the analysis of the Fermi level (methods run: r²SCAN) used 102 vCPU-hours.", "A calculation may also rest on runs that weren't added for it."]}}